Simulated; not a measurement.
{"formula": "Mg2C", "space_group": "Fm-3m", "property": "point defect", "of": {"defect": "Al on Mg's site"}, "method": {"name": "r²SCAN supercell at one k-point, searched from several starting structures in PBEsol, corrected for its size, and set against HSE06's band edges", "program": "VASP 6.6.1, with our DFT code for the band edges and the permittivity, and pydefect 0.10.1 for the correction", "known_error": "Twenty donors' levels were 0.15 eV from measured ones on average, but the seven deeper than 0.1 eV were 0.4 off and the worst 1.4; formation energies were 0.5 eV off for Schottky and Frenkel pairs, nearly all in halides, and a like calculation of neutral oxygen vacancies was 0.8 eV off."}, "notes": ["Charges from +1 to −1 were calculated, in a supercell of 60 atoms whose images lie 10.1 Å apart. There, at one mean-value k-point, away from Γ, VASP relaxed ten defect structures with PBEsol, and then, with r²SCAN, the best at each charge that the defect held. A relaxation stops, often at its first step in the second functional, once it is predicted to gain under 4 meV more in the first or 8 meV in the second, and that gain is counted. One that runs out of steps may have up to 50 meV left. The size correction (after Kumagai and Oba) uses a static permittivity of 15.1.", "Aligned by the mean electrostatic potential, HSE06's valence-band top lies 0.40 eV below r²SCAN's, and its conduction-band bottom 0.11 eV below r²SCAN's, whose gap is 1.11 eV with the supercell's settings. Unless it is said below, a deep level stays put while those edges move, so its depth changes by that edge's shift.", "Only the nearest neighbours are listed, so longer bonds may be left out.", "The remaining notes are on the crystal's structure and ground state.", "The gap in r²SCAN is typically 20 to 30% too narrow, by our tests."], "caution": "Some of these results are doubtful; see the notes after them.", "values": {"host_band_gap_eV": 1.4, "stable_charges": [1, 0], "transition_levels": [{"charges": "+1/0", "above_valence_band_eV": 1.38, "below_conduction_band_eV": 0.02, "kind": "shallow donor"}], "formation_energy_with_fermi_level_at_valence_band_top_eV": {"+1": -0.89, "0": 0.49}, "formation_energy_with_fermi_level_in_mid_gap_eV": -0.19, "growth_for_these_energies": {"favours_the_defect": "most", "chemical_potentials_from_elements_at_0_K_eV": {"Al": -0.47, "Mg": 0.0}, "in_equilibrium_with": ["the phases into which the crystal would decompose, in its place", "elemental C", "elemental Mg", "solid MgAl₂C₂ from the Materials Project"]}}, "structure": {"cell": {"a": 5.422}, "sites": [["Mg", "8c", 0.25, 0.25, 0.25], ["C", "4a", 0, 0, 0]], "relaxed_in": "r²SCAN", "starting_structure": "a calculated one from the Materials Cloud three-dimensional crystals database, as copied in the data set Massive Atomic Diversity"}, "ground_state": {"method": "r²SCAN", "program": "our DFT code", "energy_above_hull_meV_per_atom": 161, "magnetic_order": "none"}, "notes_on_the_results": {"notes": ["The level (+1/0) is shallow: no deeper state of its electron was found by a search that began in PBEsol, and a hydrogen-like model with a calculated band mass of 0.27 free-electron masses binds it by roughly 0.016 eV.", "At a charge of +1, it has 4 C at 2.20 Å and 6 Mg at 2.72 Å, where Mg had 4 C at 2.35 Å and 6 Mg at 2.71 Å.", "These energies put the crystal 161 meV per atom above its competing phases of other formulas, so it is taken as level with them, which narrows the chemical potentials' range or fixes them.", "At a charge of −1 the extra electrons spread widely from each of the search's usual starting structures that settled in PBEsol, whose conduction band lies too low. So four distorted starting structures were relaxed again at a k-point where that band lies 0.58 eV higher. None gave a settled structure with those electrons localised in the gap. A DX centre isn't ruled out.", "With the Fermi level less than 0.89 eV above the valence-band top its energy is below zero, so it would form until it had pushed the Fermi level back. No growth is in equilibrium with so unstable a crystal. Its own atoms' chemical potentials are on average 0.16 eV higher than those that are used, and one element's may be many times that, which would shift the formation energies, but not the levels."]}, "run_times": {"this_property": ["Our DFT code, r²SCAN single point (3 atoms, 6×6×6 k-mesh): 4 s on 4 vCPUs (AMD EPYC).", "Our DFT code, HSE06 single point with band energies, 2 runs (3 atoms, 7×7×7 k-mesh): 7 s (bands at 1 k-point) and 10 s (bands at 3 k-points) on 16 vCPUs (AMD EPYC).", "Our DFT code, r²SCAN single point with band energies (3 atoms, 432 k-points, bands at 4 k-points): 4 s on 4 vCPUs (AMD EPYC).", "Our DFT code, r²SCAN DFPT Γ-point phonons, permittivity and Born charges with their ground state (3 atoms, 7×7×7 k-mesh, further k-points of its own for the field's response): 9 s on 4 vCPUs (AMD EPYC).", "pydefect, finite-size charge corrections, 9 runs: 2 s each on 4 vCPUs, summing to 18 s.", "Its runs, timed or not, include those on the perfect crystal, and any on an element, but not those behind its hull of competing phases."]}}